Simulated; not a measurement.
{"formula": "SrIr6In6", "space_group": "Immm", "property": "Bader charges", "method": {"name": "r²SCAN, with Bader's analysis of the density", "program": "our DFT code", "known_error": "In our tests on over 100 crystals, our DFT code's and VASP's mean charges of an element differed by 0.01 e in the median, and by about 0.3 e at most, in perchlorates, where our DFT code's match a calculation with all the electrons."}, "notes": ["Sites are numbered by element in the order of the structure's list, and are given only where an element's atoms differ by 0.05 e or more.", "A Bader charge is not an oxidation state: in a salt it's usually smaller, and in an alloy it also counts how the atoms share the space.", "Our own script averages the atoms' charges, and gives any maximum of the density on a bond between two like atoms of a non-metal or metalloid to those atoms.", "Electrons between the atoms, as in an electride, count as an atom's unless the density has a maximum there.", "The values leave out spin–orbit coupling."], "values": {"mean_charges_e": {"Sr": 1.35, "Ir": -0.84, "In": 0.61}, "charges_of_unlike_sites_e": {"In1": 0.53, "In2": 0.68, "In3": 0.62}, "mean_basin_volumes_Å3": {"Sr": 17.0, "Ir": 20.6, "In": 17.2}}, "structure": {"cell": {"a": 5.613, "b": 8.992, "c": 9.673}, "sites": [["Sr", "2a", 0, 0, 0], ["Ir", "4h", 0, 0.2565, 0.5], ["Ir", "8k", 0.25, 0.25, 0.25], ["In", "4g", 0, 0.3396, 0], ["In", "4i", 0, 0, 0.3411], ["In", "4j", 0.5, 0, 0.1766]], "relaxed_in": "r²SCAN", "starting_structure": "a calculated one from the Alexandria database"}, "ground_state": {"method": "r²SCAN", "program": "our DFT code", "energy_above_hull_meV_per_atom": 46, "magnetic_order": "none"}, "run_times": {"this_property": ["Our DFT code, r²SCAN single point with Bader charges (13 atoms, 360 k-points): 11 s on 16 vCPUs (AMD EPYC)."]}}